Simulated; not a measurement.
{"formula": "BaB6", "space_group": "Pm-3m", "property": "relaxed structure and ground state", "method": {"name": "r²SCAN+rVV10", "program": "dft", "in_general": "The crystal is relaxed with density functional theory in a plane-wave PAW code, using r²SCAN+rVV10, with spin. That is r²SCAN, a meta-GGA functional, with the nonlocal rVV10 term for dispersion forces. DFT starts from a learned potential's guess (PET-MAD or PET-OMat) where that lies near the starting structure, and from the starting structure too where the guess goes far. A few collinear magnetic orders are tried wherever a moment survives, and the relaxation keeps the starting symmetry unless such an order lowers it. All this is at 0 K, for perfectly ordered crystals, without zero-point energy, spin–orbit coupling or a Hubbard U."}, "structure": {"cell": {"a": 4.26}, "sites": [["Ba", "1a", 0, 0, 0], ["B", "6f", 0.2054, 0.5, 0.5]], "relaxed_in": "r²SCAN+rVV10", "starting_structure": "a measured one from the Crystallography Open Database", "before_relaxation": {"space_group": "Pm-3m", "cell": {"a": 4.268}, "sites": [["Ba", "1a", 0, 0, 0], ["B", "6f", 0.207, 0.5, 0.5]]}}, "values": {"volume_Å3_per_atom": 11.05, "density_g_per_cm3": 4.34, "formation_energy_eV_per_atom": -0.515, "cohesive_energy_eV_per_atom": 6.23, "band_gap_eV": 0.0, "magnetic_order": "none"}, "measured": ["Measured at an unlisted temperature: a = 4.268 Å (Comptes Rendus Hebdomadaires des Seances de l'Academie des Sciences 234, 2621, 1952; COD 1009052). The relaxed volume is 0.6% smaller. In the measured cell, the relaxed fractional coordinates put every atom within 0.01 Å of its measured place."], "notes_on_the_results": {"notes": ["Relaxed BaB₆: space group Pm-3m, 7 atoms in the primitive cell, 11.05 Å³ per atom, 4.34 g/cm³", "Neighbours: Ba has 24 B at 3.14 Å. B has 5 B (1 at 1.75 and 4 at 1.77 Å) and 4 Ba at 3.14 Å.", "Formation energy: −0.515 eV per atom, from bcc Ba (space group Im-3m) and α-rhombohedral B (space group R-3m).", "Magnetism: no moments survive from a start with parallel spins.", "Band gap (r²SCAN+rVV10): none, or under 0.05 eV, as the valence and conduction bands touch or nearly do. The density of states at the Fermi level, averaged over about 0.1 eV, is under 0.02 per eV per atom."]}, "run_times": {"this_calculation": ["r²SCAN+rVV10 single point, 4 runs (7 atoms): from 2 s (128 k-points, light settings) to 10 s (108 k-points, spin-polarised) on 4 vCPUs (Intel Xeon), summing to 19 s.", "r²SCAN+rVV10 relaxation, 2 runs (7 atoms, 4 steps): 9 s (500 k-points) and 22 s (256 k-points) on 4 vCPUs (Intel Xeon).", "r²SCAN+rVV10 single point with band energies, 3 runs (7 atoms, 250 k-points): from 4 s (bands at 10 k-points) to 9 s (bands at 20 k-points) on 4 vCPUs (Intel Xeon), summing to 22 s.", "r²SCAN+rVV10 single point with band energies (7 atoms, 250 k-points, bands at 340 k-points): 4 s on 16 vCPUs (Intel Xeon).", "Together these used 5.9 vCPU-minutes."]}}